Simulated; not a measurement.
{"formula": "MgAg3Zn4", "space_group": "Immm", "property": "orbital make-up of the electronic states", "method": {"name": "r²SCAN, with Löwdin's projections of the states", "program": "our DFT code", "known_error": "In our tests on 61 crystals, our DFT code and VASP agreed within 0.05 eV on a centre and 1 point on a share nine times in ten, but another choice of orbitals often changes a share by 10 to 60% of itself, and typically moves a centre by 0.1 eV, or by 0.3 for an early metal's d and 0.7 for a metal's p."}, "notes": ["Our DFT code projects the states on free atoms' orbitals, made orthogonal by Löwdin's method, and our own script averages over energy, so counts and shares are approximate.", "A shell's centre is the mean energy of the middle 80% of its filled states, over all its element's atoms, and its marks are the means around their 10% and 90% points. Its count includes its share of the bonds, so a formally empty shell has one too.", "In our tests against measurement (in arXiv:1505.05245 and arXiv:2007.11150), r²SCAN put the d states of Zn and Cd 1.6 to 3.2 eV too high.", "Energies are from the Fermi level, and states are counted down to −12 eV, or −17 for Zn 3d. A shell may have gaps between its marks, so its centre is a mean and needn't be a level. Weight in a distant band can pull a mark far out, and the centre too.", "Densities of states are of both spins, and are converged to about 5%, except beside narrow peaks and in dips. Those at the Fermi level are averaged over about 0.1 eV, so beside a steep edge they take in its tail."], "caution": "Some of these results are doubtful; see the notes after them.", "structure": {"cell": {"a": 3.931, "b": 4.001, "c": 16.019}, "sites": [["Mg", "2a", 0, 0, 0], ["Ag", "2c", 0.5, 0.5, 0], ["Ag", "4j", 0.5, 0, 0.1316], ["Zn", "4i", 0, 0, 0.2494], ["Zn", "4j", 0.5, 0, 0.3674]], "relaxed_in": "r²SCAN", "starting_structure": "a calculated one from the Alexandria database"}, "values": {"filled_shells": {"Ag 4d": {"electrons_per_atom": 9.9, "centre_eV": -5.52, "lower_mark_eV": -6.7, "upper_mark_eV": -4.5}, "Zn 3d": {"electrons_per_atom": 10.0, "centre_eV": -7.87, "lower_mark_eV": -8.4, "upper_mark_eV": -7.2}}, "states_at_the_fermi_level_per_eV_per_atom": 0.25, "mean_states_per_eV_per_atom_in_ranges_from_the_fermi_level": {"−1.5 to 0 eV": 0.26, "−0.3 to 0 eV": 0.26, "0 to 0.3 eV": 0.23, "0 to 1.5 eV": 0.26}, "shares_at_the_fermi_level_percent": {"Ag 4d": 5, "Zn 3d": 1, "the rest": 94}, "states_at_the_fermi_level_per_eV_per_atom_of_its_element": {"Ag 4d": 0.033, "Zn 3d": 0.004}}, "ground_state": {"method": "r²SCAN", "program": "our DFT code", "energy_above_hull_meV_per_atom": 35, "magnetic_order": "none"}, "notes_on_the_results": {"notes": ["Within 1.5 eV of the Fermi level the density of states, per eV and atom and averaged over about 0.1 eV, is highest (0.29) at +1.35 eV. Within 1.5 eV of the Fermi level it is lowest (0.22) at +0.30 eV.", "The rest of the states lies in shells that aren't named, such as most elements' outer s, or in no orbital, as between the atoms. At the Fermi level it is so large that the named shells are a poor description. Most metals' empty p shells aren't projected on, so their neighbours' counts and shares take in part of that weight."]}, "run_times": {"this_property": ["Our DFT code, r²SCAN single point with density of states (8 atoms, 9×9×9 k-mesh, 17×17×17 k-mesh for the density of states): 32 s on 16 vCPUs (AMD EPYC)."]}}